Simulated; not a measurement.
{"material": "amorphous SnO₂", "defect": "As in place of Sn", "method": "These results are calculated by density functional theory, in the hybrid HSE06 unless a key names another functional. The film is modelled by 6 periodic cells, with no surface, which were chosen from 8 for a low energy and a wide gap. First the learned potential PET-MAD-S 1.6 quenched them from the melt at about 60 K/ps, with springs to keep hot anions from pairing. r²SCAN then aged each by keeping whichever of over 100 local disturbances lowered it, and r²SCAN+rVV10 relaxed it to zero stress. Plain r²SCAN then relaxed its atoms once more. Each site is a random Sn atom of a cell. The film only relaxes about the defect, and isn't melted or annealed with it, so an impurity that was there during growth may be bonded otherwise. Our plane-wave PAW DFT code relaxed each charge at fixed volume and spin, first in r²SCAN (500 eV) from distorted starts and from the neighbouring charges' structures, and then in HSE06 (450 eV) from the best of those, at the k-point (¼, ¼, ¼), with Γ too for the band edges. Spin–orbit coupling and zero-point motion are left out. Charged cells have Kumagai and Oba's correction, and vertical levels that of Gake et al., both in our own code, with the film's dielectric constants from perturbation theory in r²SCAN, at Γ in one to three of its cells.", "known_error": "In our tests, mostly on vacancies, H and main-group guests in oxides and nitrides, a site's thermodynamic level in HSE06 moved by 0.05 eV in VASP at the same structures (root mean square), by 0.2 in a cell four times as large, and by 0.2 with 60% more starts, which moved a mean of six sites by 0.1. Most hardly moved, and a few by 1 eV or more. Those starts moved HSE06's vertical levels by 0.4 eV, and formation energies in both HSE06 and r²SCAN by 0.2, apart from two sites in Si₃N₄. Where we compared them, HSE06's gaps of such cells lay from about 1.5 eV under measured ones (SiO₂ and AlN) to about 1 over (Nb₂O₅), so whether a level near an edge is in a real film's gap isn't settled.", "check_against_measurements": "In HSE06, eleven vertical levels in amorphous oxides were 0.9 eV from measured absorption, photoemission and detrapping energies (root mean square), which misses our bar of 0.6, though an absorption also has the attraction that these leave out. The error in a change was 1.2 eV, against 2.1 for predicting none. HSE06's thermodynamic levels in two silicate glasses failed against redox potentials in melts: under 80% of pairs were in order, and changes were worse than predicting none. A melt compensates each charge and these cells don't, and the errors follow the defect's charge, by about 1 eV for each unit.", "definitions": "A level is the Fermi level at which two relaxed charges are equal in energy, whatever barrier lies between them. A vertical level keeps the atoms of its first charge, and has no attraction between electron and hole. Each method's edges are its own highest filled and lowest empty levels of the same cell with nothing added. They can be tail states, and they and the film's own traps can lie on the miscoordinated atoms that a fast quench leaves. U is the level at which a charge gains an electron less that at which it loses one. It is given only at sites where every carrier is on or beside the defect, and the spin on the As changes in both steps with no bond between anions made or broken, so its mean needn't be the difference of the mean levels. A carrier counts as spread if under about half of it lies in a sphere of 15 atoms' volume. So small a cell can't hold a shallow, hydrogen-like state. A state with no unpaired electron is spin-restricted. Each method has its own state of each charge, which is the lowest that it found, except that one with a spread carrier has to be 0.7 eV lower to count, and one with a carrier trapped elsewhere 0.5 eV. Charges that weren't tried can be lower, as the film itself can trap further carriers. A bond is any contact within 0.45 Å of the covalent radii's sum that no third atom bridges at over 80°. Formation energies have the Fermi level at the method's own valence edge, and exchange atoms with black As and grey Sn. They leave out what the glass itself gained, where undoing the defect shows a gain. If the As held all the change, its formal valence would be the charge plus 4. An atom's spin or share is that in its Voronoi cell.", "charges_tried": ["+1", "0", "−1"], "site": "3 of 6", "place_angstrom": [10.53, 4.81, 7.51], "bonds_of_the_Sn_that_was_there_in_r2scan": "O at 1.92, O at 2.03, O at 2.03, O at 2.11, O at 2.23, O at 2.29 Å", "the_host_cells_atoms_by_number_of_bonds_in_r2scan": {"O": {"2": 6, "3": 63, "4": 1}, "Sn": {"5": 7, "6": 26, "7": 2}}, "structure_before_relaxing_made_from_the_r2scan_host": {"lattice_angstrom": [[11.055, -0.029, 0.294], [-0.033, 10.935, 0.009], [0.3, 0.011, 10.992]], "positions_angstrom": {"O1": [2.7, 7.37, 2.91], "O2": [2.78, 3.49, 9.49], "O3": [1.18, 5.95, 7.77], "O4": [7.9, 0.56, 2.01], "O5": [6.84, 5.52, 5.98], "O6": [4.8, 1.74, 8.73], "O7": [2.61, 1.46, 0.22], "O8": [8.23, 10.65, 9.56], "O9": [5.56, 3.01, 2.91], "O10": [2.59, 2.99, 2.46], "O11": [0.61, 1.98, 4.52], "O12": [7.83, 2.96, 0.97], "O13": [1.97, 9.09, 0.44], "O14": [7.21, 7.08, 8.13], "O15": [4.06, 9.74, 4.47], "O16": [9.7, 3.33, 2.94], "O17": [9.35, 5.8, 1.51], "O18": [0.13, 1.37, 2.03], "O19": [7.12, 10.46, 4.66], "O20": [9.08, 8.6, 1.82], "O21": [4.28, 8.81, 1.6], "O22": [10.06, 2.0, 10.49], "O23": [0.79, 4.03, 0.92], "O24": [5.97, 6.22, 0.98], "O25": [1.01, 0.75, 8.56], "O26": [7.3, 2.16, 9.53], "O27": [8.16, 2.06, 5.32], "O28": [6.03, 9.34, 8.86], "O29": [4.52, 7.63, 10.32], "O30": [3.42, 7.42, 5.32], "O31": [0.66, 7.01, 1.48], "O32": [7.35, 5.45, 2.99], "O33": [8.42, 9.14, 6.77], "O34": [9.36, 4.67, 5.61], "O35": [11.0, 7.51, 10.44], "O36": [6.04, 3.33, 7.26], "O37": [6.68, 8.38, 2.82], "O38": [2.47, 0.24, 2.85], "O39": [9.8, 6.7, 7.44], "O40": [1.32, 10.71, 5.54], "O41": [7.27, 4.78, 9.84], "O42": [4.96, 6.11, 3.9], "O43": [10.12, 9.22, 8.73], "O44": [9.99, 0.81, 7.36], "O45": [6.08, 8.06, 5.68], "O46": [10.35, 4.78, 9.79], "O47": [9.61, 10.64, 4.34], "O48": [6.77, 0.32, 7.13], "O49": [5.82, 0.34, 11.05], "O50": [1.97, 8.74, 7.93], "O51": [0.37, 9.19, 2.78], "O52": [0.8, 8.02, 5.4], "O53": [0.29, 5.29, 3.59], "O54": [10.34, 10.58, 0.36], "O55": [3.63, 10.47, 9.78], "O56": [4.91, 3.15, 0.35], "O57": [4.92, 1.18, 5.28], "O58": [8.94, 3.64, 7.96], "O59": [3.32, 3.18, 4.81], "O60": [4.87, 0.6, 2.34], "O61": [3.58, 5.29, 1.36], "O62": [2.79, 1.67, 7.18], "O63": [4.0, 9.92, 7.06], "O64": [9.13, 7.14, 4.39], "O65": [0.76, 3.43, 7.0], "O66": [2.23, 6.09, 10.35], "O67": [4.82, 5.15, 9.44], "O68": [7.8, 7.72, 10.59], "O69": [3.83, 4.72, 6.84], "O70": [4.14, 7.02, 7.84], "Sn71": [6.36, 0.38, 9.14], "Sn72": [0.6, 0.09, 3.59], "Sn73": [5.4, 4.9, 2.38], "Sn74": [7.77, 3.66, 6.32], "Sn75": [5.52, 10.23, 5.81], "Sn76": [8.55, 0.24, 6.04], "Sn77": [9.24, 5.21, 3.61], "Sn78": [0.81, 7.29, 3.57], "Sn79": [3.79, 1.7, 3.6], "Sn80": [4.91, 6.32, 6.04], "Sn81": [0.67, 3.3, 2.94], "Sn82": [11.03, 5.66, 0.33], "Sn83": [9.44, 1.77, 1.52], "Sn84": [8.13, 9.8, 3.11], "Sn85": [8.03, 7.24, 6.11], "Sn86": [2.89, 7.26, 0.87], "Sn87": [6.24, 6.55, 9.92], "Sn88": [2.47, 9.07, 5.92], "Sn89": [3.48, 10.6, 0.98], "Sn90": [10.24, 0.2, 9.46], "Sn91": [7.72, 7.06, 1.58], "Sn92": [4.29, 2.73, 6.44], "Sn93": [2.8, 3.56, 0.54], "Sn94": [4.01, 8.82, 8.76], "Sn95": [5.76, 3.44, 9.37], "Sn96": [8.09, 8.77, 8.82], "Sn97": [11.02, 8.85, 1.03], "Sn98": [0.84, 1.53, 6.55], "Sn99": [8.79, 3.51, 10.0], "Sn100": [0.28, 7.73, 8.12], "Sn101": [2.98, 5.4, 8.56], "Sn102": [2.83, 1.33, 9.2], "Sn103": [4.58, 8.09, 3.49], "Sn104": [6.19, 1.75, 1.34], "As105": [10.53, 4.81, 7.51]}}, "gap_in_hse06_ev": 2.38, "gap_in_r2scan_ev": 1.26, "levels": [{"charges": "+1/0", "above_valence_edge_in_hse06_ev": 3.54, "below_conduction_edge_in_hse06_ev": -1.16, "above_valence_edge_in_r2scan_ev": 2.38, "notes_on_hse06": ["Here it lies above the conduction edge, so charge 0 is at best metastable."]}, {"charges": "0/−1", "above_valence_edge_in_hse06_ev": 2.21, "below_conduction_edge_in_hse06_ev": 0.17, "above_valence_edge_in_r2scan_ev": 1.34, "notes_on_hse06": ["Here neither charge is the lowest anywhere in the gap."]}, {"charges": "+1/−1", "above_valence_edge_in_hse06_ev": 2.87, "below_conduction_edge_in_hse06_ev": -0.49, "above_valence_edge_in_r2scan_ev": 1.86, "notes_on_hse06": ["Here it lies above the conduction edge, so charge −1 is at best metastable."]}], "vertical_levels": [{"from_charge": "0", "to_charge": "+1", "above_valence_edge_in_hse06_ev": 1.17, "below_conduction_edge_in_hse06_ev": 1.2}, {"from_charge": "−1", "to_charge": "0", "above_valence_edge_in_hse06_ev": 0.88, "below_conduction_edge_in_hse06_ev": 1.5}], "u_by_charge_in_hse06_ev": {"0": -1.33}, "states_in_hse06": [{"charge": "+1", "unpaired_electrons": 0, "lowest_of_the_charges_tried_at_fermi_levels": "throughout the gap", "formation_energy_in_r2scan_ev": 0.14, "correction_included_in_hse06_ev": 0.03, "bonds_of_the_added_As": "O at 1.68, O at 1.73, O at 1.79, O at 1.82, O at 1.86 Å", "unpaired_electrons_tried_in_either_method": [0], "starts": {"HSE06": 1, "r²SCAN": 8}, "largest_force_ev_per_angstrom": 0.035, "relaxed_positions_of_atoms_that_moved_over_0.15_angstrom": {"O1": [2.83, 7.49, 2.84], "O3": [1.17, 5.75, 8.06], "O4": [7.92, 0.31, 2.09], "O5": [6.42, 5.52, 5.94], "O10": [2.46, 3.0, 2.55], "O12": [8.0, 2.66, 0.95], "O14": [7.22, 6.94, 8.07], "O15": [3.96, 9.58, 4.5], "O16": [9.62, 3.52, 3.21], "O18": [-0.04, 1.4, 2.14], "O21": [4.31, 8.9, 1.47], "O22": [10.08, 1.85, 10.31], "O27": [8.18, 2.29, 5.5], "O30": [2.89, 7.19, 5.39], "O32": [7.33, 5.61, 2.93], "O33": [8.27, 8.99, 6.71], "O34": [8.85, 5.37, 5.58], "O37": [6.66, 8.45, 2.68], "O39": [10.0, 6.33, 7.75], "O41": [7.3, 4.66, 9.99], "O42": [4.87, 6.23, 3.82], "O43": [10.11, 9.09, 8.63], "O45": [5.81, 8.07, 5.57], "O46": [10.47, 4.59, 9.89], "O52": [0.61, 8.23, 5.38], "O53": [0.22, 5.48, 3.68], "O57": [4.72, 1.1, 5.33], "O58": [9.04, 3.9, 8.01], "O59": [3.75, 3.38, 4.71], "O62": [2.69, 1.96, 7.21], "O64": [8.73, 7.6, 4.24], "O65": [0.42, 3.6, 6.99], "O69": [3.7, 4.65, 6.91], "Sn74": [7.73, 3.93, 6.39], "Sn76": [8.45, 0.39, 6.01], "Sn77": [9.22, 5.41, 3.57], "Sn78": [1.06, 7.31, 3.69], "Sn80": [4.54, 6.27, 5.92], "Sn81": [0.5, 3.32, 2.95], "Sn82": [11.1, 5.68, 0.46], "Sn83": [9.47, 1.22, 1.26], "Sn84": [8.28, 9.52, 3.37], "Sn85": [7.67, 7.19, 5.93], "Sn90": [10.25, 0.07, 9.28], "Sn96": [8.05, 8.69, 8.69], "Sn99": [8.78, 3.35, 10.04], "Sn100": [0.32, 7.63, 8.22], "Sn103": [4.73, 8.2, 3.31], "Sn104": [6.26, 1.66, 1.43], "As105": [10.64, 4.77, 8.11]}}, {"charge": "0", "unpaired_electrons": 1, "carriers": "on or beside the defect", "formation_energy_in_r2scan_ev": 2.52, "bonds_of_the_added_As": "O at 1.71, O at 1.86, O at 1.89, O at 1.94, O at 2.14 Å", "atoms_with_most_spin": [{"atom": "As105", "spin": 0.33}, {"atom": "O39", "spin": 0.18, "from_the_added_atom_angstrom": 2.1, "bonds": "Sn at 2.04, Sn at 2.08, As at 2.14 Å"}, {"atom": "O65", "spin": 0.13, "from_the_added_atom_angstrom": 1.7, "bonds": "As at 1.71, Sn at 2.01 Å"}], "other_minima": [{"uncorrected_energy_over_this_in_hse06_ev": -0.57, "unpaired_electrons": 1, "carriers": "some spread over the cell"}], "unpaired_electrons_tried_in_either_method": [1], "starts": {"HSE06": 2, "r²SCAN": 12}, "largest_force_ev_per_angstrom": 0.01, "relaxed_positions_of_atoms_that_moved_over_0.15_angstrom": {"O3": [1.17, 5.85, 7.92], "O14": [7.06, 7.03, 8.17], "O15": [3.85, 9.78, 4.52], "O17": [9.32, 5.75, 1.36], "O33": [8.36, 8.87, 6.62], "O34": [9.14, 4.92, 5.45], "O39": [9.8, 6.59, 7.6], "O45": [5.81, 8.2, 5.44], "O64": [9.5, 7.14, 4.22], "O65": [0.64, 3.34, 7.33], "Sn77": [9.28, 5.16, 3.41], "Sn78": [0.66, 7.29, 3.63], "Sn85": [8.49, 6.94, 6.03], "Sn96": [8.03, 8.69, 8.69], "Sn103": [4.47, 8.08, 3.64], "As105": [10.69, 4.67, 7.9]}}, {"charge": "−1", "unpaired_electrons": 0, "carriers": "on or beside the defect", "formation_energy_in_r2scan_ev": 3.86, "correction_included_in_hse06_ev": 0.16, "bonds_of_the_added_As": "O at 1.70, O at 1.94, O at 2.06, O at 2.15 Å", "other_minima": [{"uncorrected_energy_over_this_in_hse06_ev": 1.06, "unpaired_electrons": 2, "carriers": "some away from the defect"}], "unpaired_electrons_tried_in_either_method": [0, 2], "starts": {"HSE06": 2, "r²SCAN": 22}, "largest_force_ev_per_angstrom": 0.052, "relaxed_positions_of_atoms_that_moved_over_0.15_angstrom": {"O14": [7.02, 7.13, 8.1], "O34": [9.2, 4.75, 5.48], "O39": [9.51, 7.07, 7.68], "O65": [0.64, 3.33, 7.3], "Sn96": [8.25, 8.65, 8.72], "As105": [10.62, 4.61, 7.73]}}]}